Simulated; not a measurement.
{"series": "The ions of NiIX, in the gas", "what_changes": "the ligand X", "about": "These values are gathered from the members' own records, and the series may have further members that aren't given here. A pair of members is compared in the methods that have both. The methods disagree on it if two put it in opposite orders, each by more than any stated margin, and it's otherwise too close to tell if one is within that margin. Signs are counted likewise. A percentage is null where the mean size is within the margin. Agreement between methods doesn't show that they're right.", "quantities": [{"quantity": "the vertical ionisation energy, in eV", "methods_and_checks": ["Single points in PySCF, in a triple-zeta basis with diffuse functions (quadruple zeta for CCSD(T)), on ωB97X-D3(BJ) structures, with a shared spin–orbit shift and, unless the value is vertical, zero-point energy. A member may never have been made. The check that follows covers only the members that are marked as within it. On 24 measured vertical ionisation energies of transition metals' compounds (d⁰ and d¹⁰ halides and oxides, metallocenes and two carbonyls), ωB97M-V is off by a mean of 0.22 eV (2.3%), which passes the limit of 5% that was set beforehand, as do its trends."], "members": [{"member": "NiHI (X = H)", "note": "In r²SCAN-D4, NiHI slid away from the electronic state that it started in.", "ωB97M-V": 9.39, "PBE0-D3(BJ)": 9.42, "r²SCAN-D4": 9.44, "B2GP-PLYP-D3(BJ)": 9.45, "CCSD(T)": 9.43}, {"member": "NiI2 (X = I)", "ωB97M-V": 9.43, "PBE0-D3(BJ)": 9.29, "r²SCAN-D4": 9.12, "B2GP-PLYP-D3(BJ)": 8.86, "CCSD(T)": 9.56}, {"member": "NiI(NH2) (X = NH2, amido)", "note": "In r²SCAN-D4, NiI(NH2)⁺ at the neutral's structure slid away from the electronic state that it started in.", "ωB97M-V": 8.98, "PBE0-D3(BJ)": 8.93, "r²SCAN-D4": 8.72, "B2GP-PLYP-D3(BJ)": 9.11, "CCSD(T)": 9.0}], "agreement": {"margin": 0.05, "all methods": {"on_each_member's_sign": {"agree": 3, "disagree": 0}, "on_each_pair's_order": {"agree": 1, "disagree": 2}}, "PBE0-D3(BJ) against ωB97M-V": {"on_each_member's_sign": {"agree": 3, "disagree": 0}, "on_each_pair's_order": {"agree": 2, "disagree": 0, "too_close_to_tell": 1}, "mean_difference": -0.0533, "mean_absolute_difference_as_percent_of_the_mean_size": 0.8, "mean_absolute_difference_in_changes_between_members_as_percent_of_their_mean_size": 37.8}, "r²SCAN-D4 against ωB97M-V": {"on_each_member's_sign": {"agree": 3, "disagree": 0}, "on_each_pair's_order": {"agree": 2, "disagree": 0, "too_close_to_tell": 1}, "mean_difference": -0.173, "mean_absolute_difference_as_percent_of_the_mean_size": 2.2, "mean_absolute_difference_in_changes_between_members_as_percent_of_their_mean_size": 80.0}, "B2GP-PLYP-D3(BJ) against ωB97M-V": {"on_each_member's_sign": {"agree": 3, "disagree": 0}, "on_each_pair's_order": {"agree": 1, "disagree": 1, "too_close_to_tell": 1}, "mean_difference": -0.127, "mean_absolute_difference_as_percent_of_the_mean_size": 2.7, "mean_absolute_difference_in_changes_between_members_as_percent_of_their_mean_size": 155.6}, "CCSD(T) against ωB97M-V": {"on_each_member's_sign": {"agree": 3, "disagree": 0}, "on_each_pair's_order": {"agree": 2, "disagree": 0, "too_close_to_tell": 1}, "mean_difference": 0.0633, "mean_absolute_difference_as_percent_of_the_mean_size": 0.7, "mean_absolute_difference_in_changes_between_members_as_percent_of_their_mean_size": 24.4}}}, {"quantity": "the adiabatic ionisation energy, in eV", "methods_and_checks": ["Single points in PySCF, in a triple-zeta basis with diffuse functions (quadruple zeta for CCSD(T)), on ωB97X-D3(BJ) structures, with a shared spin–orbit shift and, unless the value is vertical, zero-point energy. A member may never have been made. Each ion has the lowest form that any start reached. Other isomers weren't searched for, and may lie lower. The check that follows covers only the members that are marked as within it. On 23 measured adiabatic ionisation energies of transition metals' compounds (small oxides, carbonyls, Cp compounds and three monofluorides), ωB97M-V is off by a mean of 0.22 eV (2.9%), which passes the limit of 5% that was set beforehand, as do its trends."], "members": [{"member": "NiHI (X = H)", "note": "NiHI⁺ has 1 stretched or broken Ni–H bond (3.08 Å) and 1 new I–H contact at a bonding distance (1.61 Å). So this value isn't comparable with an intact ion's. In r²SCAN-D4, NiHI slid away from the electronic state that it started in.", "ωB97M-V": 7.96, "PBE0-D3(BJ)": 8.08, "r²SCAN-D4": 8.6, "B2GP-PLYP-D3(BJ)": 7.54, "CCSD(T)": 7.99}, {"member": "NiI2 (X = I)", "note": "NiI2⁺ has 1 new I–I contact at a bonding distance (2.66 Å). So this value isn't comparable with an intact ion's. With the spin–orbit shift, which the relaxation lacks, the relaxed NiI2⁺ is 0.05 eV higher than at the neutral's structure, so it may not be the lowest form. In r²SCAN-D4 the adiabatic ionisation energy is above the vertical one, by up to 0.71 eV in electronic energy, which a method's own lowest structures and states couldn't give. These are single points on ωB97X-D3(BJ)'s, so at least one of the two values is poor there.", "ωB97M-V": 9.48, "PBE0-D3(BJ)": 9.6, "r²SCAN-D4": 10.09, "B2GP-PLYP-D3(BJ)": 9.02, "CCSD(T)": 9.44}, {"member": "NiI(NH2) (X = NH2, amido)", "note": "NiI(NH2)⁺ has 1 new I–N contact at a bonding distance (2.08 Å). So this value isn't comparable with an intact ion's. The methods disagree on the spin of NiI(NH2)⁺: the quartet is lower in r²SCAN-D4, by up to 0.55 eV. The relaxed NiI(NH2)⁺ is taken as the doublet in every method. In r²SCAN-D4 the adiabatic ionisation energy is above the vertical one, by up to 0.60 eV in electronic energy, which a method's own lowest structures and states couldn't give. These are single points on ωB97X-D3(BJ)'s, so at least one of the two values is poor there.", "ωB97M-V": 9.0, "PBE0-D3(BJ)": 9.16, "r²SCAN-D4": 9.62, "B2GP-PLYP-D3(BJ)": 8.6, "CCSD(T)": 9.0}], "agreement": {"margin": 0.05, "all methods": {"on_each_member's_sign": {"agree": 3, "disagree": 0}, "on_each_pair's_order": {"agree": 3, "disagree": 0}}, "PBE0-D3(BJ) against ωB97M-V": {"on_each_member's_sign": {"agree": 3, "disagree": 0}, "on_each_pair's_order": {"agree": 3, "disagree": 0}, "mean_difference": 0.133, "mean_absolute_difference_as_percent_of_the_mean_size": 1.5, "mean_absolute_difference_in_changes_between_members_as_percent_of_their_mean_size": 2.6}, "r²SCAN-D4 against ωB97M-V": {"on_each_member's_sign": {"agree": 3, "disagree": 0}, "on_each_pair's_order": {"agree": 3, "disagree": 0}, "mean_difference": 0.623, "mean_absolute_difference_as_percent_of_the_mean_size": 7.1, "mean_absolute_difference_in_changes_between_members_as_percent_of_their_mean_size": 2.0}, "B2GP-PLYP-D3(BJ) against ωB97M-V": {"on_each_member's_sign": {"agree": 3, "disagree": 0}, "on_each_pair's_order": {"agree": 3, "disagree": 0}, "mean_difference": -0.427, "mean_absolute_difference_as_percent_of_the_mean_size": 4.8, "mean_absolute_difference_in_changes_between_members_as_percent_of_their_mean_size": 3.9}, "CCSD(T) against ωB97M-V": {"on_each_member's_sign": {"agree": 3, "disagree": 0}, "on_each_pair's_order": {"agree": 3, "disagree": 0}, "mean_difference": -0.00333, "mean_absolute_difference_as_percent_of_the_mean_size": 0.3, "mean_absolute_difference_in_changes_between_members_as_percent_of_their_mean_size": 4.6}}}, {"quantity": "the adiabatic electron affinity, in eV", "methods_and_checks": ["Single points in PySCF, in a triple-zeta basis with diffuse functions (quadruple zeta for CCSD(T)), on ωB97X-D3(BJ) structures, with a shared spin–orbit shift and, unless the value is vertical, zero-point energy. A member may never have been made. Each ion has the lowest form that any start reached. Other isomers weren't searched for, and may lie lower. The check that follows covers only the members that are marked as within it. On 36 measured adiabatic electron affinities of transition metals' compounds (mostly oxides and carbonyls, with only two halides), ωB97M-V is off by a mean of 0.20 eV (9.8%), which passes the limit of 12% that was set beforehand, as do its trends."], "members": [{"member": "NiHI (X = H)", "note": "In r²SCAN-D4, NiHI slid away from the electronic state that it started in.", "ωB97M-V": 2.74, "PBE0-D3(BJ)": 2.58, "r²SCAN-D4": 2.45, "B2GP-PLYP-D3(BJ)": 3.19, "CCSD(T)": 2.79}, {"member": "NiI2 (X = I)", "ωB97M-V": 3.43, "PBE0-D3(BJ)": 3.19, "r²SCAN-D4": 2.87, "B2GP-PLYP-D3(BJ)": 3.88, "CCSD(T)": 3.42}, {"member": "NiI(NH2) (X = NH2, amido)", "ωB97M-V": 2.22, "PBE0-D3(BJ)": 2.07, "r²SCAN-D4": 1.99, "B2GP-PLYP-D3(BJ)": 2.77, "CCSD(T)": 2.39}], "agreement": {"margin": 0.05, "all methods": {"on_each_member's_sign": {"agree": 3, "disagree": 0}, "on_each_pair's_order": {"agree": 3, "disagree": 0}}, "PBE0-D3(BJ) against ωB97M-V": {"on_each_member's_sign": {"agree": 3, "disagree": 0}, "on_each_pair's_order": {"agree": 3, "disagree": 0}, "mean_difference": -0.183, "mean_absolute_difference_as_percent_of_the_mean_size": 6.6, "mean_absolute_difference_in_changes_between_members_as_percent_of_their_mean_size": 7.4}, "r²SCAN-D4 against ωB97M-V": {"on_each_member's_sign": {"agree": 3, "disagree": 0}, "on_each_pair's_order": {"agree": 3, "disagree": 0}, "mean_difference": -0.36, "mean_absolute_difference_as_percent_of_the_mean_size": 12.9, "mean_absolute_difference_in_changes_between_members_as_percent_of_their_mean_size": 27.3}, "B2GP-PLYP-D3(BJ) against ωB97M-V": {"on_each_member's_sign": {"agree": 3, "disagree": 0}, "on_each_pair's_order": {"agree": 3, "disagree": 0}, "mean_difference": 0.483, "mean_absolute_difference_as_percent_of_the_mean_size": 17.3, "mean_absolute_difference_in_changes_between_members_as_percent_of_their_mean_size": 8.3}, "CCSD(T) against ωB97M-V": {"on_each_member's_sign": {"agree": 3, "disagree": 0}, "on_each_pair's_order": {"agree": 3, "disagree": 0}, "mean_difference": 0.07, "mean_absolute_difference_as_percent_of_the_mean_size": 2.7, "mean_absolute_difference_in_changes_between_members_as_percent_of_their_mean_size": 14.9}}}, {"quantity": "the peak of the total cross section for ionisation by electrons, in Å²", "methods_and_checks": ["The binary-encounter-Bethe (BEB) model, on PySCF's Hartree–Fock orbitals with its threshold moved to DFT's ionisation energy, or on G₀W₀'s levels from ωB97X-D3(BJ). Both have core potentials beyond Ne. On 1 measured peak cross section of a transition metal's compound, BEB on Hartree–Fock's levels is off by 0.30 Å² (2.0%), but that is too few to judge."], "members": [{"member": "NiHI (X = H)", "note": "In r²SCAN-D4, NiHI slid away from the electronic state that it started in.", "BEB on Hartree–Fock's levels": 9.08, "BEB on G₀W₀'s levels": 9.18}, {"member": "NiI2 (X = I)", "BEB on Hartree–Fock's levels": 13.2, "BEB on G₀W₀'s levels": 13.6}, {"member": "NiI(NH2) (X = NH2, amido)", "BEB on Hartree–Fock's levels": 10.8, "BEB on G₀W₀'s levels": 11.6}], "agreement": {"BEB on G₀W₀'s levels against BEB on Hartree–Fock's levels": {"on_each_member's_sign": {"agree": 3, "disagree": 0}, "on_each_pair's_order": {"agree": 3, "disagree": 0}, "mean_difference": 0.433, "mean_absolute_difference_as_percent_of_the_mean_size": 3.9, "mean_absolute_difference_in_changes_between_members_as_percent_of_their_mean_size": 17.0}}}, {"quantity": "the mean static electronic polarisability, in Å³", "methods_and_checks": ["ωB97M-V without its VV10 term, in PySCF, with all electrons in x2c-TZVPPall and diffuse functions. The polarisability is the electronic part alone, from the dipole in small static fields. The check that follows covers only the members that are marked as within it. On 16 measured polarisabilities (of hydrides, halides, three metallocenes and OsO4), ωB97M-V is off by a mean of 0.31 Å³ (3.6%), which passes the limit of 6% that was set beforehand, as do its trends."], "members": [{"member": "NiHI (X = H)", "note": "In r²SCAN-D4, NiHI slid away from the electronic state that it started in.", "ωB97M-V": 10.0}, {"member": "NiI2 (X = I)", "ωB97M-V": 15.7}, {"member": "NiI(NH2) (X = NH2, amido)", "ωB97M-V": 12.0}]}]}